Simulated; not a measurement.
{"formula": "Ce6PSe3S2", "space_group": "C2/m", "property": "electric field gradients and quadrupole couplings", "method": {"name": "r²SCAN", "program": "dft", "known_error": "In our tests on 74 crystals, none a known magnet or with a U, 83 quadrupole couplings lay typically 10% from the measured ones, but small ones can be far off, and in four salts with nearly degenerate d orbitals Fe's Mössbauer splittings were mostly 1.6 to 3 times too large."}, "notes": ["The gradients are for atoms at rest. Vzz is the tensor's principal value of largest size. A coupling is the size of eQVzz/h, for the isotope's tabulated quadrupole moment Q (Stone, IAEA, INDC(NDS)-0833, 2021). A site's number counts its element's sites in the structure's order.", "Spin–orbit coupling is left out, which can move the gradients at and beside Ce. In our tests it moved some heavy elements' by next to nothing, and Bi's in Bi₂Se₃ by over half.", "The gradients are those of the magnetic state, whose order, uneven filling of the orbitals or slight distortion can give a site a gradient or an asymmetry that the structure's symmetry forbids. Where it makes a site's atoms differ, the largest is given. An NQR line leaves out the hyperfine field of that order, which would split it.", "The remaining notes are on the crystal's structure and ground state.", "r²SCAN leaves the 4f electron of trivalent Ce at the Fermi level, which can make an insulator a metal. A partly filled 4f shell has several states in r²SCAN, and a calculation can end in one that is up to 0.1 eV per atom above the lowest.", "r²SCAN can give a metal moments that are too large, or that the real one lacks, and can choose the wrong order."], "caution": "Some of these results are doubtful; see the notes after them.", "values": {"sites": {"Ce1": {"Vzz_1e21_V_per_m2": null}, "Ce2": {"Vzz_1e21_V_per_m2": null}, "P": {"Vzz_1e21_V_per_m2": 0.13, "asymmetry": 0.29}, "Se1": {"Vzz_1e21_V_per_m2": 0.85, "asymmetry": 0.6}, "Se2": {"Vzz_1e21_V_per_m2": 0.51, "asymmetry": 0.37}, "S": {"Vzz_1e21_V_per_m2": 0.15, "asymmetry": 0.04, "Vzz_axis": "at 54° to its shortest bond (to Ce)", "isotope": "33S", "quadrupole_coupling_size_MHz": 0.251, "highest_NQR_line_MHz": 0.125}}}, "structure": {"cell": {"a": 7.255, "b": 12.571, "c": 7.339, "beta": 109.23}, "sites": [["Ce", "4i", 0.2534, 0, 0.7673], ["Ce", "8j", 0.2428, 0.1653, 0.2324], ["P", "2a", 0, 0, 0], ["Se", "2d", 0, 0.5, 0.5], ["Se", "4h", 0, 0.1669, 0.5], ["S", "4g", 0, 0.3333, 0]], "relaxed_in": "r²SCAN", "starting_structure": "a calculated one from the Alexandria database"}, "ground_state": {"method": "r²SCAN", "program": "dft", "energy_above_hull_meV_per_atom": 0, "magnetic_order": "antiferromagnetic", "kind_of_order_is_decided_in_this_method": false}, "notes_on_the_results": {"notes": ["In 10²¹ V/m², Vzz comes out as −3.64 (asymmetry 0.03) at Ce1 and −3.99 (asymmetry 0.09) at Ce2. That isn't given as a value, since the f shell may be partly filled, and this calculation can't be relied on for which of its orbitals are filled.", "At S, a coarser mesh of k-points changes the gradient by 8%.", "By Löwdin's projections, S's p orbital along the axis of Vzz holds 1.55 electrons, and the two across it 1.54 each on average. These counts move charge from anions to cations, so they compare only between sites with like neighbours, and to about 0.03 electron. In our tests an imbalance of under 0.2 electron followed the gradient poorly.", "At P, Se1 and Se2, a coarser mesh of k-points may change the gradient by up to a quarter, or by 0.04 × 10²¹ V/m² where it is small.", "The remaining notes are on the crystal's structure and ground state.", "The magnetic order is undecided, since the lowest states are too close to rank with confidence."]}, "run_times": {"this_property": ["r²SCAN single point with electric field gradients, with its SCF unconverged (24 atoms, 320 k-points, spin-polarised): 9.0 min on 16 vCPUs (AMD EPYC).", "r²SCAN single point with electric field gradients (24 atoms, 320 k-points, spin-polarised): 23 min on 32 vCPUs (AMD EPYC).", "r²SCAN single point with electric field gradients (24 atoms, 144 k-points, spin-polarised): 25 min on 16 vCPUs (AMD EPYC).", "r²SCAN single point, with its SCF unconverged (24 atoms, 144 k-points, spin-polarised): 3.5 min on 16 vCPUs (AMD EPYC).", "r²SCAN single point (24 atoms, 144 k-points, spin-polarised): 15 min on 32 vCPUs (AMD EPYC).", "Together these used 30 vCPU-hours."]}}